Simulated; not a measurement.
{"formula": "GaRhMoO6", "space_group": "P4_2nm", "property": "elastic stiffness", "method": {"name": "r²SCAN, from the stresses under strains of about 1% with the atoms relaxed, at 0 K", "program": "dft", "known_error": "In our tests of r²SCAN on semiconductors and insulators without moments, the bulk modulus was typically 6% from the measured one (167 crystals), and the shear modulus 4%, mostly too high (57). The strained cells have tetrahedra with Blöchl's correction."}, "notes": ["The constants are the independent ones, in Voigt's notation, with x along a and y in the plane of a and b.", "The first three moduli are a polycrystal's, as Hill's means of Reuss's and Voigt's bounds, and they give the sound speeds and the Debye temperature. The hydrostatic bulk modulus is a single crystal's, in the limit of zero pressure. The minimum conductivity is Cahill's estimate of what vibrations alone would carry in the same solid fully disordered, at high temperature, and isn't the crystal's.", "An elastically stable crystal can still have unstable vibrations."], "caution": "Some of these results are doubtful; see the notes after them.", "values": {"bulk_modulus_GPa": 229, "shear_modulus_GPa": 86.5, "young_modulus_GPa": 230, "poisson_ratio": 0.33, "elastically_stable": true, "elastic_constants_GPa": {"C11": 287, "C12": 230, "C13": 170, "C33": 343, "C44": 94.3, "C66": 216}, "density_g_per_cm3": 6.39, "hydrostatic_bulk_modulus_GPa": 229, "bulk_modulus_bounds_GPa": [229, 229], "shear_modulus_bounds_GPa": [68.9, 104], "universal_anisotropy_index": 2.5, "bulk_over_shear_modulus": 2.64, "young_moduli_along_x_y_z_GPa": [97.7, 97.7, 231], "linear_compressibilities_along_x_y_z_per_TPa": [1.45, 1.45, 1.48], "longitudinal_sound_speed_km_per_s": 7.34, "transverse_sound_speed_km_per_s": 3.68, "mean_sound_speed_km_per_s": 4.13, "debye_temperature_K": 560, "minimum_lattice_thermal_conductivity_W_per_m_K": 1.7}, "structure": {"cell": {"a": 4.612, "c": 8.906}, "sites": [["Ga", "2a", 0, 0, 0], ["Rh", "2a", 0, 0, 0.3326], ["Mo", "2a", 0, 0, 0.6619], ["O", "4c", 0.1915, 0.1915, 0.8259], ["O", "4c", 0.1996, 0.1996, 0.1626], ["O", "4c", 0.2024, 0.2024, 0.5092]], "relaxed_in": "r²SCAN", "starting_structure": "a calculated one from the Alexandria database"}, "ground_state": {"method": "r²SCAN", "program": "dft", "energy_above_hull_meV_per_atom": 43, "magnetic_order": "none"}, "notes_on_the_results": {"notes": ["The crystal is so anisotropic that its polycrystal's shear modulus, and what follows from that, is only a rough guide.", "The remaining notes are on the crystal's structure and ground state.", "In r²SCAN, a gap as narrow as this crystal's is often half the real one, or less."]}, "run_times": {"this_property": ["r²SCAN relaxation in a fixed cell for the elastic constants, 5 runs (18 atoms, 1,800 k-points): from 42 s (4 steps) to 87 s (8 steps) on 16 vCPUs (AMD EPYC), summing to 5.3 min.", "r²SCAN single point for the elastic constants (18 atoms, 1,800 k-points): 20 s on 16 vCPUs (AMD EPYC).", "Together these used 90 vCPU-minutes."]}}